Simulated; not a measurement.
{"formula": "MgZrRhIn", "space_group": "F-43m", "property": "elastic stiffness", "method": {"name": "r²SCAN, from the stresses under strains of about 1% with the atoms relaxed, at 0 K", "program": "dft", "known_error": "In our tests of r²SCAN on semiconductors and insulators without moments, the bulk modulus was typically 6% from the measured one (167 crystals), and the shear modulus 4%, mostly too high (57)."}, "notes": ["The constants are the independent ones, in Voigt's notation.", "The first three moduli are a polycrystal's, as Hill's means of Reuss's and Voigt's bounds, and they give the sound speeds and the Debye temperature. The hydrostatic bulk modulus is a single crystal's, in the limit of zero pressure. The minimum conductivity is Cahill's estimate of what vibrations alone would carry in the same solid fully disordered, at high temperature, and isn't the crystal's.", "An elastically stable crystal can still have unstable vibrations.", "The remaining notes are on the crystal's structure and ground state.", "In an intermetallic compound, boride, carbide or silicide of a transition metal, the gap in r²SCAN can be too wide as well as too narrow."], "caution": "Some of these results are doubtful; see the notes after them.", "values": {"bulk_modulus_GPa": 124, "shear_modulus_GPa": 49.6, "young_modulus_GPa": 131, "poisson_ratio": 0.32, "elastically_stable": true, "elastic_constants_GPa": {"C11": 154, "C12": 109, "C44": 83.6}, "density_g_per_cm3": 7.7, "hydrostatic_bulk_modulus_GPa": 124, "bulk_modulus_bounds_GPa": [124, 124], "shear_modulus_bounds_GPa": [40.0, 59.1], "universal_anisotropy_index": 2.4, "bulk_over_shear_modulus": 2.5, "young_moduli_along_x_y_z_GPa": [63.5, 63.5, 63.5], "linear_compressibilities_along_x_y_z_per_TPa": [2.68, 2.68, 2.68], "longitudinal_sound_speed_km_per_s": 4.97, "transverse_sound_speed_km_per_s": 2.54, "mean_sound_speed_km_per_s": 2.84, "debye_temperature_K": 323, "minimum_lattice_thermal_conductivity_W_per_m_K": 0.81}, "structure": {"cell": {"a": 6.599}, "sites": [["Mg", "4a", 0, 0, 0], ["Zr", "4c", 0.25, 0.25, 0.25], ["Rh", "4b", 0.5, 0.5, 0.5], ["In", "4d", 0.75, 0.75, 0.75]], "relaxed_in": "r²SCAN", "starting_structure": "a calculated one from the Open Quantum Materials Database"}, "ground_state": {"method": "r²SCAN", "program": "dft", "energy_above_hull_meV_per_atom": 66, "magnetic_order": "none"}, "notes_on_the_results": {"notes": ["The crystal is so anisotropic that its polycrystal's shear modulus, and what follows from that, is only a rough guide."]}, "run_times": {"this_property": ["r²SCAN relaxation in a fixed cell for the elastic constants, 2 runs (4 atoms, 9×9×9 k-mesh, 4 steps): 18 to 21 s each on 4 vCPUs (AMD EPYC)."]}}